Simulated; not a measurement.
{"material": "amorphous SiO₂/largely crystalline HfO₂ with an oxide layer of 50% Ca and 50% Sr", "family": "dipole layers between amorphous silica and largely crystalline hafnia", "design": {"dopant": "Sr", "codopant": "Ca", "share": 50}, "added_cations_1e14_per_cm2": {"Ca": 3.63, "Sr": 3.63}, "method": "Learned potentials made this structure. NEP89 quenched the two films, and PET-MAD relaxed them, and then, with every mass set to 25 u, melted the middle of the stack at 5000 K, held it at 3200 K for 4.5 ps, cooled it to 1400 K in 9 ps and then to 100 K, and relaxed it. r²SCAN at 500 eV (PAW, Γ point, dipole correction) then relaxed it for up to 12 steps, towards 0.12 eV/Å. Atoms tagged 0 stayed where the potentials put them, and those tagged 2 moved as one body. The undoped stacks' and crystalline oxides' values were calculated beforehand in the DFT code, with the same PAW files. A threshold shift is the vacuum step of a blank, which is the same stack with a layer of HfO₂, less this stack's.", "check_against_measurements": "This method missed its check: for six elements, differences between mean shifts were 0.32 V off, where 0.25 was allowed and predicting no change gives 0.44. That supports a large change's direction, and not its size. The other quantities are unchecked. No measured shift was compared for Ca. Measured with Sr alone, in other stacks: the most negative of five caps of unknown dose (Kirsch et al., Applied Physics Letters, 2008), whose shifts were 0.25 to 0.6 V in size (Sivasubramani et al., VLSI Symposium 2007).", "limits": "There is no silicon channel, gate metal or fixed charge, and the layer was put at the interface by hand. The potentials have no explicit long-range electrostatics. PET-MAD's energies favour large dipoles more than r²SCAN's do, so it probably exaggerates differences between layers. The slab's free faces can set its gap. The melt's height is fixed by an assumed volume for each oxide, which the added thickness mostly repeats.", "note": "This is one small glass. Its step scatters from glass to glass by 0.6 to 1.2 V, depending on the layer, so only the mean of many is a prediction. A state's shares are as the DFT code divides it among the atoms, and another division would give other shares.", "zero_of_the_shifts": "The blank only adds HfO₂ to HfO₂, which should shift nothing, yet its vacuum step lies 0.26 ± 0.05 V from that of the stack with no layer, for an unknown cause. So the zero of these shifts is unsure by about that much, and those from the blank were mostly more negative than the measured ones.", "threshold_shift_of_all_cells_V": {"mean": -1.178, "standard_error": 0.075, "cells": 127, "mean_from_the_stack_with_no_layer": -0.917}, "r2SCAN": {"vacuum_step_hafnia_less_silica_eV": -0.129, "slab_gap_eV": 4.217, "highest_filled_state_shares": {"O": 0.95, "Si": 0.0, "Hf": 0.05, "Sr": 0.0, "Ca": 0.0}, "lowest_empty_state_shares": {"O": 0.67, "Si": 0.19, "Hf": 0.02, "Sr": 0.05, "Ca": 0.07}, "threshold_shift_V": -1.101, "largest_force_left_eV_per_angstrom": 0.432, "dopants": {"Ca": {"effective_coordination_number": 4.72, "oxygen_bond_angstrom": 2.307, "share_of_its_oxygens_on_Si": 0.21, "share_of_its_oxygens_on_Hf": 0.79}, "Sr": {"effective_coordination_number": 5.39, "oxygen_bond_angstrom": 2.535, "share_of_its_oxygens_on_Si": 0.26, "share_of_its_oxygens_on_Hf": 0.74}}, "Si_O_Si_bridges": 46, "oxygens_on_one_Si": 4, "O_O_bonds": 0}, "structure_from_the_learned_potentials": {"cell_angstrom": [10.5, 10.5, 29.0], "elements": "O Si O O Si Si O O O O O Si O Si O Si O O Si O O O O Si Si O Si O Si O Si O O O Si Si O O Si O O O Si O Si O Si Si Si O O O Si Si O O O Si O O O O O O O Si O O O O O O O O O Hf Hf O O O O O O O O Hf O O O O O O O Hf O O O O O O Hf Hf O O O O Hf O Hf Hf O O O Hf Hf O O O O Hf O O O Hf O Hf O O O Hf Hf Hf O Hf O Hf O Hf Hf Hf Hf O O Hf Sr Sr O O O Ca O Sr Ca Ca O O Sr Ca O O", "tags": "1000001100100110001011011011110010101011100100010011000011100010000010102122111222221221122212122111122111111221111212211121222222222211112211111111111111111111", "positions_angstrom": [[8.99, 9.347, 9.769], [5.124, 1.172, 6.351], [5.323, 3.706, 8.689], [8.865, 1.651, 6.054], [7.66, 2.62, 6.572], [10.136, 1.412, 7.024], [7.517, 1.813, 12.467], [3.444, 0.274, 10.686], [8.237, 4.099, 6.32], [4.528, 6.225, 8.695], [10.108, 8.629, 12.142], [8.641, 9.618, 8.18], [7.549, 8.554, 5.329], [3.497, 0.88, 12.195], [3.15, 2.512, 12.029], [0.167, 6.698, 8.715], [8.772, 8.165, 7.478], [3.753, 8.69, 9.156], [2.717, 9.895, 9.536], [9.89, 0.076, 7.902], [9.879, 4.198, 10.378], [5.082, 0.873, 12.662], [0.75, 8.021, 7.918], [9.103, 7.384, 12.593], [10.34, 8.793, 10.53], [2.434, 0.303, 8.214], [6.527, 8.258, 11.519], [7.894, 7.346, 11.533], [2.361, 3.471, 10.992], [3.317, 4.383, 10.101], [5.025, 7.752, 8.739], [9.002, 6.321, 5.51], [6.089, 1.675, 10.353], [10.246, 2.674, 8.052], [9.15, 1.776, 12.368], [6.013, 2.256, 8.885], [10.41, 7.184, 10.192], [3.163, 4.462, 7.291], [10.32, 2.738, 9.717], [5.714, 7.962, 12.845], [6.966, 9.892, 11.646], [3.552, 1.296, 5.97], [1.809, 5.321, 6.989], [9.571, 1.676, 10.746], [9.44, 5.14, 6.538], [1.423, 5.681, 8.542], [2.34, 0.419, 6.605], [10.28, 4.514, 11.936], [8.935, 7.883, 5.87], [7.305, 10.165, 7.456], [1.26, 9.483, 10.193], [9.713, 3.272, 12.858], [4.047, 4.688, 8.683], [1.264, 8.144, 6.369], [5.156, 1.198, 7.988], [0.493, 4.634, 6.269], [6.04, 8.012, 9.974], [6.399, 0.917, 11.728], [1.427, 4.403, 12.0], [9.471, 5.82, 8.016], [0.996, 1.225, 6.199], [10.416, 8.448, 5.466], [8.58, 7.731, 14.062], [2.024, 6.709, 6.123], [6.22, 2.295, 5.86], [6.49, 9.203, 6.408], [7.465, 2.416, 8.177], [5.609, 8.139, 7.263], [9.82, 5.896, 12.616], [2.268, 9.375, 6.082], [1.407, 2.585, 10.041], [5.518, 10.246, 5.673], [4.45, 5.084, 23.621], [2.931, 6.897, 17.656], [6.934, 10.333, 21.854], [8.409, 3.334, 23.24], [9.706, 6.679, 19.543], [5.609, 8.523, 19.947], [3.655, 1.793, 15.769], [1.684, 3.33, 21.855], [4.452, 8.582, 23.618], [6.931, 3.334, 21.858], [9.656, 3.342, 21.653], [4.452, 1.583, 23.618], [3.02, 8.689, 19.488], [5.819, 5.084, 22.148], [4.409, 10.335, 21.661], [5.866, 3.481, 18.033], [0.675, 0.001, 18.006], [1.684, 6.83, 21.857], [2.01, 1.578, 23.668], [9.704, 1.585, 23.607], [0.375, 1.569, 20.15], [0.57, 5.081, 22.14], [0.941, 1.753, 15.653], [7.264, 8.584, 23.669], [2.009, 5.078, 23.67], [6.474, 1.615, 15.871], [3.154, 1.578, 19.143], [5.366, 10.228, 17.972], [2.133, 1.548, 17.239], [0.574, 8.579, 22.137], [4.405, 6.836, 21.662], [5.647, 5.126, 19.992], [8.945, 1.976, 18.478], [8.121, 7.135, 18.36], [5.124, 3.086, 16.13], [0.474, 5.113, 20.042], [6.665, 8.613, 18.031], [0.574, 1.58, 22.137], [7.264, 1.582, 23.668], [2.637, 0.213, 13.311], [0.413, 6.696, 17.985], [9.815, 10.493, 19.407], [4.316, 3.384, 19.452], [2.01, 8.581, 23.668], [3.135, 5.078, 19.539], [6.933, 6.833, 21.858], [1.686, 10.331, 21.852], [1.849, 5.098, 17.751], [8.084, 9.902, 18.622], [5.569, 6.785, 17.879], [9.702, 5.086, 23.614], [9.995, 3.293, 19.553], [9.704, 8.582, 23.609], [8.41, 6.832, 23.241], [4.404, 3.339, 21.663], [9.657, 6.834, 21.653], [7.262, 5.083, 23.671], [3.155, 3.329, 23.247], [8.41, 10.332, 23.238], [5.821, 1.583, 22.146], [9.66, 10.334, 21.653], [3.156, 10.329, 23.244], [0.05, 8.581, 19.884], [6.962, 5.291, 18.239], [5.535, 1.602, 20.062], [4.142, 6.883, 19.409], [3.156, 6.829, 23.247], [5.822, 8.584, 22.146], [4.175, 10.363, 19.557], [0.794, 3.277, 18.034], [8.576, 4.799, 19.308], [1.644, 8.614, 17.666], [6.024, 6.527, 14.884], [2.372, 3.536, 14.423], [9.541, 0.65, 13.424], [2.889, 10.09, 17.001], [7.633, 5.008, 16.375], [7.648, 9.805, 14.257], [0.773, 8.511, 15.915], [9.793, 6.627, 15.869], [4.74, 10.352, 15.758], [6.886, 1.374, 18.228], [4.736, 4.443, 14.825], [1.045, 4.922, 15.908], [9.474, 2.974, 16.17], [0.874, 10.258, 14.492], [3.345, 3.591, 17.444], [6.572, 8.787, 15.999]]}, "structure_after_r2SCAN": {"cell_angstrom": [10.5, 10.5, 29.0], "elements": "O Si O O Si Si O O O O O Si O Si O Si O O Si O O O O Si Si O Si O Si O Si O O O Si Si O O Si O O O Si O Si O Si Si Si O O O Si Si O O O Si O O O O O O O Si O O O O O O O O O Hf Hf O O O O O O O O Hf O O O O O O O Hf O O O O O O Hf Hf O O O O Hf O Hf Hf O O O Hf Hf O O O O Hf O O O Hf O Hf O O O Hf Hf Hf O Hf O Hf O Hf Hf Hf Hf O O Hf Sr Sr O O O Ca O Sr Ca Ca O O Sr Ca O O", "tags": "1000001100100110001011011011110010101011100100010011000011100010000010102122111222221221122212122111122111111221111212211121222222222211112211111111111111111111", "positions_angstrom": [[9.002, 9.366, 9.759], [5.124, 1.172, 6.351], [5.323, 3.706, 8.689], [8.865, 1.651, 6.054], [7.66, 2.62, 6.572], [10.136, 1.412, 7.024], [7.606, 1.764, 12.474], [3.489, 0.311, 10.661], [8.237, 4.099, 6.32], [4.528, 6.225, 8.695], [10.076, 8.702, 12.105], [8.641, 9.618, 8.18], [7.549, 8.554, 5.329], [3.58, 0.891, 12.178], [3.093, 2.489, 12.05], [0.167, 6.698, 8.715], [8.772, 8.165, 7.478], [3.753, 8.69, 9.156], [2.74, 9.908, 9.541], [9.89, 0.076, 7.902], [9.923, 4.287, 10.334], [5.159, 0.983, 12.651], [0.75, 8.021, 7.918], [9.039, 7.49, 12.541], [10.355, 8.825, 10.512], [2.434, 0.303, 8.214], [6.486, 8.29, 11.413], [7.848, 7.363, 11.476], [2.355, 3.484, 11.001], [3.336, 4.372, 10.109], [5.025, 7.752, 8.739], [9.002, 6.321, 5.51], [6.138, 1.721, 10.361], [10.246, 2.674, 8.052], [9.221, 1.885, 12.33], [6.013, 2.256, 8.885], [10.425, 7.211, 10.182], [3.163, 4.462, 7.291], [10.337, 2.812, 9.698], [5.457, 7.94, 12.551], [6.961, 9.896, 11.556], [3.552, 1.296, 5.97], [1.809, 5.321, 6.989], [9.578, 1.761, 10.711], [9.44, 5.14, 6.538], [1.423, 5.681, 8.542], [2.34, 0.419, 6.605], [10.288, 4.634, 11.903], [8.935, 7.883, 5.87], [7.305, 10.165, 7.456], [1.286, 9.505, 10.2], [9.646, 3.419, 12.794], [4.047, 4.688, 8.683], [1.264, 8.144, 6.369], [5.156, 1.198, 7.988], [0.493, 4.634, 6.269], [6.143, 8.065, 9.829], [6.468, 0.921, 11.711], [1.435, 4.464, 11.973], [9.471, 5.82, 8.016], [0.996, 1.225, 6.199], [10.416, 8.448, 5.466], [8.439, 7.884, 13.958], [2.024, 6.709, 6.123], [6.22, 2.295, 5.86], [6.49, 9.203, 6.408], [7.465, 2.416, 8.177], [5.609, 8.139, 7.263], [9.817, 6.015, 12.593], [2.268, 9.375, 6.082], [1.417, 2.623, 10.017], [5.518, 10.246, 5.673], [4.51, 5.388, 23.226], [2.879, 7.235, 17.346], [6.995, 10.637, 21.459], [8.47, 3.637, 22.846], [9.682, 6.96, 19.159], [5.64, 8.822, 19.562], [4.192, 2.061, 15.615], [1.745, 3.634, 21.46], [4.512, 8.886, 23.223], [6.992, 3.638, 21.463], [9.717, 3.646, 21.258], [4.513, 1.887, 23.223], [3.032, 9.041, 19.106], [5.88, 5.388, 21.753], [4.47, 10.639, 21.266], [5.862, 3.683, 17.61], [0.739, 0.426, 17.666], [1.745, 7.134, 21.462], [2.07, 1.882, 23.273], [9.765, 1.889, 23.212], [0.438, 1.889, 19.776], [0.631, 5.384, 21.745], [1.262, 2.158, 15.253], [7.324, 8.888, 23.274], [2.069, 5.382, 23.275], [7.275, 1.944, 15.472], [3.196, 1.841, 18.812], [5.335, 10.49, 17.562], [2.306, 1.874, 16.892], [0.634, 8.883, 21.743], [4.466, 7.139, 21.268], [5.714, 5.363, 19.587], [8.943, 2.194, 18.224], [8.112, 7.36, 17.905], [5.773, 3.29, 15.591], [0.513, 5.407, 19.63], [6.656, 8.886, 17.665], [0.635, 1.883, 21.742], [7.325, 1.886, 23.273], [2.906, 0.07, 13.324], [0.401, 6.965, 17.652], [9.836, 10.85, 19.014], [4.336, 3.651, 19.034], [2.07, 8.885, 23.274], [3.203, 5.386, 19.191], [6.994, 7.137, 21.464], [1.747, 10.634, 21.457], [1.839, 5.367, 17.486], [8.137, 10.139, 18.153], [5.557, 7.048, 17.496], [9.763, 5.389, 23.219], [10.01, 3.581, 19.177], [9.765, 8.886, 23.214], [8.471, 7.135, 22.847], [4.465, 3.642, 21.268], [9.718, 7.138, 21.258], [7.323, 5.387, 23.276], [3.215, 3.633, 22.852], [8.471, 10.635, 22.844], [5.882, 1.886, 21.752], [9.721, 10.638, 21.258], [3.217, 10.633, 22.849], [0.108, 8.891, 19.382], [6.937, 5.537, 17.892], [5.591, 1.891, 19.668], [4.131, 7.206, 19.019], [3.217, 7.133, 22.852], [5.883, 8.887, 21.751], [4.24, 10.652, 19.211], [0.747, 3.552, 17.631], [8.594, 5.091, 18.918], [1.508, 8.908, 17.418], [6.045, 6.821, 14.578], [2.712, 3.974, 14.349], [9.781, 0.849, 13.386], [2.72, 10.317, 16.406], [7.483, 5.035, 16.003], [8.07, 10.237, 14.567], [0.366, 8.874, 15.797], [9.764, 6.77, 15.607], [4.561, 10.379, 15.219], [6.92, 1.585, 17.874], [5.054, 4.607, 14.385], [1.173, 5.31, 15.596], [9.568, 3.117, 15.748], [1.095, 10.508, 14.494], [3.246, 3.869, 17.116], [6.518, 9.074, 15.663]]}, "run_times": ["melt and quench of 2 cells with the learned potential PET-MAD, 64 runs (160 atoms): 1,929 to 5,325 s each on 4 vCPUs (AMD EPYC, Intel Xeon).", "r²SCAN relaxation, 127 runs (160 atoms): 106 to 887 s each on 16 vCPUs (AMD EPYC, Intel Xeon).", "HSE06 single point, 4 runs (160 atoms): 398 to 723 s each on 16 vCPUs (AMD EPYC, Intel Xeon)."]}